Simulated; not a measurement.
{"formula": "Sc3P2", "space_group": "Pnma", "property": "plasma frequency and Fermi velocity", "method": {"name": "r²SCAN", "program": "The DFT code and BoltzTraP2 26.3.1", "known_error": "In our tests on 28 metals, its plasma frequencies missed the measured ones by 13% in the median and were mostly too high, most of all in the magnets Fe and FeSn, at 1.7 and 2.6 times the measured."}, "notes": ["BoltzTraP2 interpolated the bands from 268 irreducible k-points. The sums over the Fermi surface are at 300 K, without spin–orbit coupling. The plasma frequency is Drude's, unscreened. All electrons are taken to have one mean free path λ, which isn't calculated. Correlations that make electrons heavier are left out.", "These are the figures of the magnetic order that is given, and can change much with that order."], "caution": "The crystal's structure or ground state is in some doubt; see the notes after the results.", "structure": {"cell": {"a": 10.166, "b": 3.724, "c": 10.05}, "sites": [["Sc", "4c", 0.0463, 0.25, 0.133], ["Sc", "4c", 0.2241, 0.25, 0.8006], ["Sc", "4c", 0.3743, 0.25, 0.0622], ["P", "4c", 0.3137, 0.25, 0.4979], ["P", "4c", 0.4886, 0.25, 0.8204]], "relaxed_in": "r²SCAN", "starting_structure": "a calculated one from the Materials Project"}, "values": {"plasma_frequency_eV": 2.0, "rms_fermi_velocity_1e5_m_per_s": 2.01, "resistivity_times_mean_free_path_1e-16_ohm_m2": 26.6, "lowest_plasma_frequency_eV": 1.6, "highest_plasma_frequency_eV": 2.39, "resistivity_times_mean_free_path_along_best_axis_1e-16_ohm_m2": 18.4, "resistivity_times_mean_free_path_along_worst_axis_1e-16_ohm_m2": 37.3, "spin_polarisation_of_current_percent": 23}, "ground_state": {"method": "r²SCAN", "program": "dft", "energy_above_hull_meV_per_atom": 19, "magnetic_order": "ferromagnetic", "kind_of_order_is_decided_in_this_method": false}, "notes_on_the_results": {"notes": ["The plasma frequency is 2.39 eV along b, 1.93 along c and 1.60 along a, with a root mean square of 2.00.", "The resistivity times λ is 18.4 × 10⁻¹⁶ Ω m² along b, 31.8 along c and 37.3 along a, with a harmonic mean of 26.6.", "The mean plasma frequency is 1.57 eV for the majority spin and 1.24 eV for the minority spin, which add in squares. In these sums the two spins have 0.31 and 0.41 states per eV and atom, with root-mean-square velocities of 2.39 and 1.66 × 10⁵ m/s. With one relaxation time, the current's spin polarisation is 23%, in favour of the majority spin.", "The remaining notes are on the crystal's structure and ground state.", "The crystal lies 19 meV per atom above another structure of this formula, one from the Materials Project in space group Pnma too but with its atoms arranged differently.", "The magnetic order is undecided, since the lowest states are too close to rank with confidence. DFT often gives a metal weak moments that the real one lacks, so this one's may not be real."]}, "run_times": {"this_property": ["r²SCAN single point with band energies, 5 runs (20 atoms, 240 k-points, spin-polarised): from 49 s (bands at 50 k-points) to 88 s (bands at 320 k-points) on 16 vCPUs (AMD EPYC), summing to 6.0 min.", "BoltzTraP2, band interpolation and Boltzmann transport, 3 runs (20 atoms, 22 bands): from 5 s (268 irreducible k-points) to 7 s (108 irreducible k-points) on 4 vCPUs (Intel Xeon), summing to 19 s.", "Together these used 97 vCPU-minutes."]}}